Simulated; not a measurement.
{"formula": "LiTl2BiBr6", "space_group": "P2_1/c", "property": "Bader charges", "method": {"name": "r²SCAN+rVV10, with Bader's analysis of the density", "program": "our DFT code", "known_error": "In our tests on over 100 crystals, our DFT code's and VASP's mean charges of an element differed by 0.01 e in the median, and by about 0.3 e at most, in perchlorates, where our DFT code's match a calculation with all the electrons."}, "notes": ["A Bader charge is not an oxidation state: in a salt it's usually smaller, and in an alloy it also counts how the atoms share the space.", "Our own script averages the atoms' charges, and gives any maximum of the density on a bond between two like atoms of a non-metal or metalloid to those atoms.", "The values leave out spin–orbit coupling.", "The remaining notes are on the crystal's structure and ground state.", "Without spin–orbit coupling, the gap in r²SCAN+rVV10 of a compound of Pb, Bi or Po can be far wider than the real one, as it is in PbTe and Bi₂Te₃.", "With spin–orbit coupling a gap in r²SCAN+rVV10 is usually too narrow, so it needn't be nearer the real one than the gap without."], "values": {"mean_charges_e": {"Li": 0.91, "Tl": 0.71, "Bi": 1.53, "Br": -0.64}, "mean_basin_volumes_Å3": {"Li": 4.0, "Tl": 31.2, "Bi": 21.5, "Br": 37.0}}, "structure": {"cell": {"a": 7.31, "b": 7.873, "c": 12.98, "beta": 123.84}, "sites": [["Li", "2a", 0, 0, 0], ["Tl", "4e", 0.2162, 0.0863, 0.7487], ["Bi", "2d", 0.5, 0, 0.5], ["Br", "4e", 0.1327, 0.1965, 0.455], ["Br", "4e", 0.268, 0.6873, 0.4577], ["Br", "4e", 0.3378, 0.0109, 0.2427]], "relaxed_in": "r²SCAN+rVV10", "starting_structure": "a calculated one from the Alexandria database"}, "ground_state": {"method": "r²SCAN+rVV10", "program": "our DFT code", "energy_above_hull_meV_per_atom": 21, "magnetic_order": "none"}, "run_times": {"this_property": ["Our DFT code, r²SCAN+rVV10 single point with Bader charges (20 atoms, 72 k-points): 16 s on 16 vCPUs (Intel Xeon)."]}}